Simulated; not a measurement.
{"step": "MoO2(acac)2* + O* → MoO2(CH3C(O)CC(CH3)O)(acac)* + OH*", "abbreviations": {"acac": "acetylacetonate, C5H7O2"}, "face": "Mo(110)", "about": "Part of a network of reactions for the thermal atomic layer deposition of Mo on itself. The slab was cut from the crystal at rev-vdW-DF2's lattice (a = 3.149 Å), and is 6.7 Å thick, with its lowest 50% of atoms held. In rev-vdW-DF2's tests of this slab with Cl, CO and an adatom, a finer k-mesh than the energies' moved an energy of adsorption by up to 0.03 eV (1.5%), a wider cell (where the site was the same) by 0.02 eV (0.8%), and more held layers by 0.02 eV (0.9%), where the percentages are of those energies' mean size. ", "method": "Plane-wave PAW DFT in our DFT code. rev-vdW-DF2 made the structures and vibrations, from starts that learned potentials proposed, and r²SCAN+rVV10, optB88-vdW and RPBE are single points on those structures. optB88-vdW is close kin to rev-vdW-DF2, so their agreement shows little, and RPBE has no dispersion, so it binds large fragments too weakly. A star marks what is adsorbed. Each fragment is alone in its cell on a clean face, where a film that grows is crowded and rough. Energies are electronic, with no zero-point energy unless they say so. The slab is Mo100, with its lowest 50 atoms held, in a cell of 1.75 nm² by 27.5 Å, with a dipole correction. Its k-mesh is 2×2 shifted for structures and 3×3 for energies, which are extrapolated from a Gaussian smearing of 0.2 eV. Each energy had a search for lower electronic states. rev-vdW-DF2's also tested for a magnet, and the other methods have spin only where it found one. Wavenumbers are with the slab held still, so by the reduced mass the stretch of a bond to one of its atoms is too low, by up to about half where that atom is much the lighter. Reactants and products are each at their lowest found, and apart, from runs that aren't among those timed here. For a metal complex that any cycle doses, a whole silane, H2, O2, O3 and N2O, that is only among the forms in which it lands from the gas. Atoms count as bonded within 1.22 times the sum of their covalent radii plus 0.1 Å, and hollows of different stacking aren't told apart.", "search": "The learned potential PET-MAD began 18 scans and 40 guesses with the bonds half made, and refined the lowest, which it also tried at 24 other places. Another learned potential climbed from 32 copies of the lowest tops. DFT tried 1 of the lowest paths, and a lower one may exist. Moves between sites and conformers are taken to be faster than the step. One calculator jumped between all these structures, which is the likely cause of any warning on its trajectory's energy.", "known_errors": ["Against 15 barriers of small molecules on Ru, Rh, Ir and NiAl, derived from measurements (three are those of functionals that match molecular beams, one of them RPBE), the mean absolute error was 0.41 eV (46% of the mean size) in rev-vdW-DF2, 0.50 (55%) in r²SCAN+rVV10, 0.35 (39%) in optB88-vdW and 0.16 (18%) in RPBE. On average rev-vdW-DF2 put the 7 from the gas 0.56 eV (77%) too low, the 5 splittings on the surface 0.29 eV (31%) too low and the 3 recombinations 0.28 eV (22%) too high. In rev-vdW-DF2, 29 differences between them of over 0.2 eV (0.87 on average) were 58% off, and 86% had the right sign. So rev-vdW-DF2 missed our pass mark (0.2 eV and 25%, with differences under 50% off and 85% right in sign). RPBE met it. Trends between faces are barely tested. No measured case had a halogen, a precursor or a large ligand, or was on Mo or a silicide.", "In all 26 whole reactions that were checked against tabulated enthalpies (of metal halides, carbonyls and RuO₄), all four methods put the way from the gaseous precursor to the film too far uphill, by a mean 1.6 to 1.9 eV a molecule (47% to 57% of the mean size). Their spread doesn't show this error, and how it's shared among the steps is unknown.", "A random 162 steps were searched again on PET-MAD alone, about three times as hard and from another seed. In rev-vdW-DF2 its top was over 0.1 eV lower (about 14% of a typical barrier) in 24, and that much higher in 11. Only 10 of the lower ones were converged saddles that lead to the products, and those were at most 0.5 eV lower.", "As a test of the program alone, VASP made r²SCAN+rVV10 single points on the same structures for 1099 steps of smaller fragments without spin. Its barriers differed from our DFT code's by a mean 0.004 eV (0.6% of their mean size), and by at most 0.03."], "outcome": "The top is a saddle that was converged on DFT's forces, with a negative curvature along its mode. DFT relaxations from its two sides gave the structures before and after it. Those could stop at 0.05 eV/Å, so either may be a shelf and no true minimum.", "top_above_the_reactants_eV": {"rev-vdW-DF2": 1.11, "r²SCAN+rVV10": 1.21, "optB88-vdW": 1.19, "RPBE": 1.25, "range": "0.14 eV, 12% of their mean size (0.10 eV without RPBE)"}, "reaction_energy_eV": {"rev-vdW-DF2": -0.04, "r²SCAN+rVV10": -0.19, "optB88-vdW": 0.14, "RPBE": 1.17, "range": "1.36 eV, 353% of their mean size (0.33 eV without RPBE)", "signs": "differ"}, "rates": {"about": "By transition-state theory, at kT/h over the highest in free energy of the top and the two sides, with no tunnelling, diffusion or count of equivalent paths. Where two fragments meet, a constant is per site, and is to be multiplied by both coverages. The adsorbate's atoms vibrate harmonically on a rigid slab, with imaginary modes and those under 50 cm⁻¹ raised to that, which understates the entropy of what is loosely bound.", "°C": [200, 300, 400], "forward": {"rev-vdW-DF2_zero_point_change_to_the_top_eV": -0.14, "rev-vdW-DF2_prefactor_over_the_top_at_300_°C_per_s": "3.2e+12", "log10_rate_constant_per_s": {"rev-vdW-DF2": [2.1, 4.0, 5.3], "r²SCAN+rVV10": [1.0, 3.1, 4.5], "optB88-vdW": [1.2, 3.2, 4.7], "RPBE": [0.3, 2.4, 4.0], "range": [1.8, 1.6, 1.3], "range_without_RPBE": [1.1, 0.9, 0.8]}}, "backward": {"rev-vdW-DF2_zero_point_change_to_the_top_eV": -0.03, "rev-vdW-DF2_prefactor_over_the_top_at_300_°C_per_s": "5.5e+13", "log10_rate_constant_per_s": {"rev-vdW-DF2": [1.8, 3.9, 5.3], "r²SCAN+rVV10": [-0.9, 1.7, 3.4], "optB88-vdW": [2.9, 4.8, 6.1], "RPBE": [13.0, 13.1, 13.1], "range": [13.9, 11.4, 9.7], "range_without_RPBE": [3.8, 3.1, 2.7]}}}, "in_rev-vdW-DF2": {"apart": {"MoO2(acac)2*": "Mo to 4 Mo; C to 1 Mo (×2); C to 3 Mo; H to 1 Mo; O to 1 Mo; O to 3 Mo (×2)", "O*": "O to 3 Mo", "MoO2(CH3C(O)CC(CH3)O)(acac)*": "Mo to 4 Mo; C to 1 Mo (×2); O to 3 Mo (×3); C to 2 Mo (×3); O to 2 Mo (×2)", "OH*": "O to 3 Mo"}, "along_the_path": {"before": {"eV_against_the_top_on_the_structures_mesh": -1.14, "parting_C8–H9_Å": 1.11, "forming_H9–O32_Å": 2.14, "bonded": "Mo to 4 Mo; C to 2 Mo (×2); O to 1 Mo; O to 3 Mo (×3)"}, "top": {"eV_against_the_top_on_the_structures_mesh": 0.0, "parting_C8–H9_Å": 1.6, "forming_H9–O32_Å": 1.2, "bonded": "Mo to 4 Mo; C to 3 Mo; H to 1 Mo; C to 1 Mo; O to 1 Mo; O to 3 Mo (×3)"}, "after": {"eV_against_the_top_on_the_structures_mesh": -0.44, "parting_C8–H9_Å": 3.17, "forming_H9–O32_Å": 0.97, "bonded": "Mo to 4 Mo; C to 1 Mo (×2); C to 3 Mo; O to 1 Mo; O to 3 Mo (×3)"}}, "at_the_top": {"bonds_to_the_slab_Å": {"Mo1–Mo(s)": [2.6, 2.91, 2.98, 3.3], "C8–Mo(s)": [2.36, 2.39, 2.42], "H9–Mo(s)": [2.07], "C10–Mo(s)": [2.16], "O15–Mo(s)": [2.04], "O30–Mo(s)": [2.05, 2.09, 2.15], "O31–Mo(s)": [2.09, 2.09, 2.1], "O32–Mo(s)": [2.12, 2.15, 2.23]}, "own_bonds_Å": {"C2–C6": 1.5, "Mo1–O7": 2.06, "C6–O7": 1.31, "C6–C8": 1.44, "C8–C10": 1.54, "C10–C11": 1.51, "Mo1–O15": 2.1, "C10–O15": 1.43, "C16–C20": 1.5, "Mo1–O21": 2.06, "C20–O21": 1.29, "C20–C22": 1.4, "C22–C24": 1.4, "C24–C25": 1.5, "Mo1–O29": 2.06, "C24–O29": 1.29, "Mo1–O30": 2.32, "Mo1–O31": 2.09, "H9–O32": 1.2}, "bader_charge_e": -3.52, "bader_charges_e": {"Mo1": 1.7, "C2": 0.01, "C6": 0.66, "O7": -1.09, "C8": -0.6, "C10": 0.22, "C11": 0.03, "O15": -1.04, "C16": 0.02, "C20": 0.73, "O21": -1.12, "C22": -0.04, "C24": 0.74, "C25": 0.02, "O29": -1.11, "O30": -1.11, "O31": -1.1, "O32": -1.14}, "work_function_eV": {"clean": 4.84, "with_it": 4.11}, "d_band_centre_of_the_bonded_atoms_when_clean_eV": -0.2, "largest_move_of_a_slab_atom_Å": 0.17, "wavenumbers_cm-1": "1361i 32 44 52 81 94 97 104 113 125 152 156 164 174 181 189 207 222 239 247 266 281 291 293 302 319 330 376 378 389 402 422 438 443 456 465 473 484 500 520 535 559 580 584 639 654 663 755 775 812 887 931 936 976 989 1000 1008 1011 1012 1017 1038 1074 1108 1177 1247 1268 1270 1339 1342 1343 1346 1356 1393 1395 1411 1413 1415 1422 1423 1427 1431 1513 1519 2904 2925 2927 2934 2975 2983 3000 3000 3015 3022 3052 3054 3115", "structure_Å": "Mo1 0.00 0.00 2.25; C2 3.56 -1.97 3.37; H3 3.74 -1.73 4.43; H4 2.99 -2.91 3.34; H5 4.52 -2.12 2.86; C6 2.76 -0.84 2.77; O7 1.60 -0.66 3.35; C8 3.30 0.10 1.82; H9 4.89 0.11 1.86; C10 2.75 1.53 2.06; C11 3.30 2.25 3.27; H12 2.95 1.76 4.20; H13 4.39 2.27 3.26; H14 2.93 3.29 3.28; O15 1.33 1.61 2.07; C16 -2.35 2.70 4.70; H17 -1.52 3.24 5.18; H18 -3.19 2.61 5.40; H19 -2.67 3.32 3.84; C20 -1.87 1.38 4.18; O21 -0.78 1.43 3.50; C22 -2.59 0.20 4.45; H23 -3.49 0.29 5.05; C24 -2.18 -1.08 4.06; C25 -2.97 -2.29 4.46; H26 -3.43 -2.73 3.56; H27 -3.76 -2.05 5.19; H28 -2.29 -3.05 4.87; O29 -1.14 -1.33 3.34; O30 -2.12 0.13 1.33; O31 0.42 -1.82 1.31; O32 6.02 0.12 1.43; Mo(s) 0.84 1.78 0.10; Mo(s) 1.91 -0.90 0.15; Mo(s) -1.81 1.77 0.12; Mo(s) -0.89 -0.88 -0.03; Mo(s) 3.57 1.75 0.07; Mo(s) 4.55 -0.85 0.06; Mo(s) -3.61 -0.80 0.09; Mo(s) 0.08 -3.45 0.05; Mo(s) 6.33 1.72 0.07; Mo(s) 7.36 -0.88 0.08"}}, "notes": ["Whatever has over nine atoms other than H is in a wider cell than the rest. Each energy is taken against its own cell's clean slab."], "run_times": ["a search for a fragment's poses with the learned potential PET-MAD (131 atoms): 2,301 s on 16 vCPUs (AMD EPYC).", "a search for a step's saddles with the learned potential PET-MAD (132 atoms): 4,310 s on 16 vCPUs (Intel Xeon).", "rev-vdW-DF2 search for a saddle and its ends in our DFT code, with the learned potential PET-MAD choosing the steps (132 atoms): 1,279 s on 16 vCPUs (AMD EPYC).", "rev-vdW-DF2 relaxation of a slab in our DFT code (100 atoms): 112 s on 16 vCPUs (AMD EPYC).", "rev-vdW-DF2 single point on a slab in our DFT code, with a search for lower electronic states, 2 runs (100 atoms): 46 to 698 s each on 16 vCPUs (AMD EPYC).", "r²SCAN+rVV10 single point on a slab in our DFT code, with a search for lower electronic states, 2 runs (100 to 132 atoms): 342 to 410 s each on 16 vCPUs (AMD EPYC).", "optB88-vdW single point on a slab in our DFT code, with a search for lower electronic states, 2 runs (100 to 132 atoms): 82 to 129 s each on 16 vCPUs (AMD EPYC).", "RPBE single point on a slab in our DFT code, with a search for lower electronic states, 2 runs (100 to 132 atoms): 78 to 132 s each on 16 vCPUs (AMD EPYC).", "searches for saddles and their ends with a learned potential, and not DFT (132 atoms): 20 s on one shared H100.", "a run of our DFT code that needed more memory (132 atoms): 430 s on 16 vCPUs (Intel Xeon).", "rev-vdW-DF2 single point on a slab in our DFT code, with a search for lower electronic states (132 atoms): 272 s on 32 vCPUs (AMD EPYC).", "rev-vdW-DF2 force constants of an adsorbate by finite differences in our DFT code, 6 runs (132 atoms): 1,268 to 2,564 s each on 16 vCPUs (AMD EPYC, Intel Xeon)."]}